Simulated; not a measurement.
{"formula": "CaMn3Cl8", "space_group": "R-3m", "property": "magnetic ground state among collinear orders", "method": {"name": "r²SCAN+U+rVV10 (U = 1.7 eV on Mn)", "program": "dft", "known_error": "On oxides and halides with a U in our tests, it told rightly whether a magnet has a net moment or is an antiferromagnet in 158 of 184, missed measured ordered moments by 0.3 μB on average, and gave an order to 10 of 11 that really have none. Its competing phases and elements may have used any of our builds. Put on one zero, their energies agreed within 0.13 meV per atom in nine of ten, but about one magnetic run in fifty ended in another state."}, "notes": ["The moments are spins alone, and a site's is that within a sphere whose radius is about 0.4 of its atom's shortest bond.", "A label such as Cl2 counts that element's sites, in the structure's order.", "In our tests on five chlorides and bromides, the gap in r²SCAN with a U was up to 1.5 eV too narrow."], "caution": "Some of these results are doubtful; see the notes after them.", "structure": {"cell": {"a": 7.57, "c": 17.396}, "sites": [["Ca", "3a", 0, 0, 0], ["Mn", "9e", 0.5, 0, 0], ["Cl", "6c", 0, 0, 0.2538], ["Cl", "18h", 0.1576, 0.8424, 0.5862]], "relaxed_in": "r²SCAN+U+rVV10 (U = 1.7 eV on Mn)", "starting_structure": "a calculated one from the Alexandria database"}, "values": {"magnetic_order": "antiferromagnetic", "kind_of_order_is_decided_in_this_method": false, "net_moment_μB_per_formula_unit": 0.0, "site_moments_μB": {"Mn": [4.51, -4.51], "Cl2": [0.05, -0.05], "Cl1": [0.07, -0.07]}, "list_of_orders": [{"order": "the ground state's order (spins opposed in none of the Mn–Mn pairs at 3.78 Å, all at 6.20 Å and none at 6.56 Å)", "energy_meV_per_magnetic_atom": -0.5}, {"order": "parallel spins", "energy_meV_per_magnetic_atom": 0}, {"order": "spins opposed in 1/3 of the Mn–Mn pairs at 3.78 Å, 1/3 at 6.20 Å and 2/3 at 6.56 Å", "energy_meV_per_magnetic_atom": 0.5}, {"order": "spins opposed in 2/3 of the Mn–Mn pairs at 3.78 Å, 1/3 at 6.20 Å and 1/3 at 6.56 Å", "energy_meV_per_magnetic_atom": 1.5}]}, "ground_state": {"method": "r²SCAN+U+rVV10", "program": "dft", "energy_above_hull_meV_per_atom": 20}, "notes_on_the_results": {"notes": ["By their coarse meshes of k-points, the list's energies can be several meV off.", "The crystal's relaxation began in space group C2/m with 12 atoms in the primitive cell, and ended within 0.03 Å of the higher symmetry of space group R-3m.", "The magnetic order is undecided, since the lowest states are too close to rank with confidence. One of them has a net moment of 15.0 μB per formula unit, and the values are for another. Spins are parallel out to 3.78 Å, and opposed in all of the Mn–Mn pairs at 6.20 Å and in none at 6.56 Å. The spins form alternating (001) layers, 5.8 Å apart.", "This is the lowest state found from 12 collinear starts. The list's distances and energies, per Mn, are from rougher runs with fewer k-points, on the structure relaxed from parallel spins. With the two compared states relaxed and with the full k-points, this state lies 0.5 meV per Mn below parallel spins. The gap depends on the order: in r²SCAN+U+rVV10 and on the same k-points, another state, with a net moment of 15.0 μB per formula unit, has a gap that is 0.19 eV narrower. In the rougher runs, an opposed order at +0.5 meV per Mn has a gap in r²SCAN+U+rVV10 that is 0.27 eV wider than parallel spins'. The list leaves out further states, from +1.7 up."]}}